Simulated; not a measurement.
{"formula": "V2O3F3", "space_group": "P1", "property": "magnetic ordering temperature, exchange couplings and magnons", "method": {"name": "r²SCAN+U (U = 1 eV on V) fit to collinear orders' energies, with a classical Monte Carlo", "program": "The DFT code and UppASD 6.0.2", "known_error": "On oxides and fluorides with a U it was mostly too low, and came within a quarter of the measured ordering temperature for 7 of 9 in our first test but only 1 of 11 in a second, where it gave 0.1 to 2 times the measured one, and it was far too high for a ferromagnetic iodide."}, "notes": ["These values belong to the calculated collinear order, which may well not be the real one, and another order would have others.", "The couplings are from the energies of collinear orders, with the relaxed crystal held. 21 runs were made, in cells of up to 32 atoms. The k-meshes have 24 to 60 points.", "The model leaves out anisotropy, which can hold a collinear order against a small gain.", "The Curie–Weiss temperature is much rougher than an ordering temperature, and can have the wrong sign where couplings compete.", "A coupling's neighbours are the number of such pairs that an atom of its first site has, on average.", "With the same couplings, quantum spins S would have mean-field and Curie–Weiss temperatures (S + 1)/S times as large as these classical ones.", "With a U the couplings and magnons may still be too strong. Classical spins order too low, which can hide that in the temperature.", "An element's sites are numbered as they come in the structure.", "The remaining notes are on the crystal's structure and ground state.", "r²SCAN+U can choose the wrong magnetic order, or give one to a crystal that really has none.", "A U can give moments to a compound with one d electron that really has none, as it does the metal SrVO₃, and VO₂, whose ions really pair."], "caution": "Some of these results are doubtful; see the notes after them.", "values": {"neel_temperature_K": null, "mean_field_temperature_K": null, "curie_weiss_temperature_K": -10, "model_keeps_the_order": false, "magnon_bandwidth_meV": null, "mean_spins_with_what_they_induce_μB": {"V3": 1.0, "V4": 1.0}, "chief_couplings": [{"pair": "V3–V4", "distance_Å": 3.62, "neighbours": 1, "spins": "opposed", "J_meV": -1.07}, {"pair": "V3–V4", "distance_Å": 3.62, "neighbours": 1, "spins": "parallel", "J_meV": -1.01}, {"pair": "V3–V4", "distance_Å": 3.7, "neighbours": 1, "spins": "parallel", "J_meV": 0.4}, {"pair": "V3–V4", "distance_Å": 6.27, "neighbours": 1, "spins": "opposed", "J_meV": 0.04}, {"pair": "V3–V4", "distance_Å": 6.37, "neighbours": 1, "spins": "parallel", "J_meV": 0.05}, {"pair": "V3–V3", "distance_Å": 5.11, "neighbours": 2, "spins": "opposed", "J_meV": 0.03}, {"pair": "V3–V3", "distance_Å": 5.24, "neighbours": 2, "spins": "opposed", "J_meV": -0.83}, {"pair": "V3–V3", "distance_Å": 5.3, "neighbours": 2, "spins": "parallel", "J_meV": 0.26}, {"pair": "V4–V4", "distance_Å": 5.11, "neighbours": 2, "spins": "opposed", "J_meV": 0.24}, {"pair": "V4–V4", "distance_Å": 5.24, "neighbours": 2, "spins": "opposed", "J_meV": -0.82}]}, "structure": {"cell": {"a": 5.112, "b": 5.297, "c": 8.991, "alpha": 71.49, "beta": 73.31, "gamma": 60.46}, "sites": [["V", "1a", 0, 0, 0], ["V", "1a", 0.233, 0.2343, 0.2661], ["V", "1a", 0.4582, 0.5222, 0.5121], ["V", "1a", 0.7149, 0.7778, 0.756], ["O", "1a", 0.1449, 0.205, 0.1158], ["O", "1a", 0.2767, 0.9183, 0.3959], ["O", "1a", 0.3091, 0.951, 0.8633], ["O", "1a", 0.3295, 0.3732, 0.4387], ["O", "1a", 0.6553, 0.6941, 0.6157], ["O", "1a", 0.8235, 0.8734, 0.9427], ["F", "1a", 0.16, 0.6023, 0.7008], ["F", "1a", 0.1886, 0.6685, 0.153], ["F", "1a", 0.6468, 0.1263, 0.1927], ["F", "1a", 0.7133, 0.1552, 0.6471], ["F", "1a", 0.7649, 0.409, 0.913], ["F", "1a", 0.8264, 0.4705, 0.3543]], "relaxed_in": "r²SCAN+U (U = 1 eV on V)", "starting_structure": "a calculated one from the Materials Project"}, "ground_state": {"method": "r²SCAN+U", "program": "dft", "energy_above_hull_meV_per_atom": 17, "magnetic_order": "antiferromagnetic"}, "notes_on_the_results": {"notes": ["Some of its fitted couplings may be false, so none of these values can be relied on.", "They are fitted to E = −Σ J e·e over pairs of unit vectors, so a positive J favours parallel spins. There are 11 couplings, out to 6.4 Å, which take in those of longer bonds. Of the couplings, 1 is too small to tell from none, and taken as none. The fit has no separate term for one bond within that reach, at 6.27 Å, so its coupling is either missing or taken in by others. The fit misses the energies by 0.01 meV per spin, where those energies span 3.4 meV per spin.", "All of one atom's couplings add up to: V3 +2.61, V4 +1.63 meV. In such a sum each counts as positive where it favours this order. In the model, parallel spins lie 2.4 meV per spin above this order, with the structure held.", "Cooled in UppASD, the model ends in a spiral or canted state, 0.09 meV per spin below this order. That gain is 7.7% of the cooled state's energy. In that state the V3–V4 pairs at 3.62 Å that are parallel in this order have a mean cosine of +0.07, and the V3–V4 pairs at 3.62 Å that are opposed in this order have a mean cosine of −0.21.", "In a classical Monte Carlo (UppASD) the cooled state orders at 2.1 K, against 9.0 K in mean field. Since that state isn't the collinear order that was calculated, neither of its temperatures is given as a value.", "The fit has strong couplings of opposite signs at about 5.2 Å. They may stand in for a longer bond that it lacks, in which case its ordering temperature and magnons may be far off.", "The remaining notes are on the crystal's structure and ground state.", "The crystal's relaxation moved far from the starting structure.", "Another structure of this formula, one from the Materials Project in space group P1 too but with its atoms arranged differently, lies 5 meV per atom below the crystal."]}, "run_times": {"this_property": ["r²SCAN+U single point, 21 runs (spin-polarised): from 10 s (16 atoms, 60 k-points) to 41 s (32 atoms, 32 k-points) on 16 vCPUs, summing to 8.8 min.", "UppASD, classical Heisenberg Monte Carlo temperature scan with the model's ground state (4 spins and 20 couplings per cell, supercells of some thousands of spins): 35 s on 16 vCPUs (AMD EPYC).", "Together these used 2.5 vCPU-hours."]}}